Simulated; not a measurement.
{"formula": "Sr2CdUO6", "space_group": "P2_1/c", "property": "elastic stiffness", "method": {"name": "r²SCAN, from the stresses under strains of about 1% with the atoms relaxed, at 0 K", "program": "dft", "known_error": "In our tests of r²SCAN on semiconductors and insulators without moments, the bulk modulus was typically 6% from the measured one (167 crystals), and the shear modulus 4%, mostly too high (57)."}, "notes": ["The constants are the independent ones, in Voigt's notation, with x along a and y in the plane of a and b.", "The first three moduli are a polycrystal's, as Hill's means of Reuss's and Voigt's bounds, and they give the sound speeds and the Debye temperature. The hydrostatic bulk modulus is a single crystal's, in the limit of zero pressure. The minimum conductivity is Cahill's estimate of what vibrations alone would carry in the same solid fully disordered, at high temperature, and isn't the crystal's.", "An elastically stable crystal can still have unstable vibrations.", "The values leave out spin–orbit coupling.", "The remaining notes are on the crystal's structure and ground state.", "Where empty 5f levels set the gap, that in r²SCAN can be far narrower than a hybrid functional's, and we haven't tested it against measurement.", "With spin–orbit coupling a gap in r²SCAN is usually too narrow, so it needn't be nearer the real one than the gap without."], "structure": {"cell": {"a": 5.902, "b": 6.06, "c": 10.219, "beta": 124.8}, "sites": [["Sr", "4e", 0.2344, 0.0493, 0.7476], ["Cd", "2a", 0, 0, 0], ["U", "2d", 0.5, 0, 0.5], ["O", "4e", 0.1677, 0.19, 0.4526], ["O", "4e", 0.2547, 0.7191, 0.4424], ["O", "4e", 0.3637, 0.0391, 0.2633]], "relaxed_in": "r²SCAN", "starting_structure": "a calculated one from the Materials Project"}, "values": {"bulk_modulus_GPa": 117, "shear_modulus_GPa": 44.3, "young_modulus_GPa": 118, "poisson_ratio": 0.33, "elastically_stable": true, "elastic_constants_GPa": {"C11": 178, "C12": 92.3, "C13": 86.2, "C22": 180, "C23": 87.8, "C33": 165, "C44": 54.7, "C55": 43.3, "C66": 39.6, "C15": -1.0, "C25": -1.2, "C35": 4.7, "C46": -0.5}, "density_g_per_cm3": 6.88, "hydrostatic_bulk_modulus_GPa": 117, "bulk_modulus_bounds_GPa": [117, 117], "shear_modulus_bounds_GPa": [44.0, 44.7], "universal_anisotropy_index": 0.08, "bulk_over_shear_modulus": 2.64, "young_moduli_along_x_y_z_GPa": [117, 117, 109], "linear_compressibilities_along_x_y_z_per_TPa": [2.69, 2.57, 3.29], "longitudinal_sound_speed_km_per_s": 5.06, "transverse_sound_speed_km_per_s": 2.54, "mean_sound_speed_km_per_s": 2.85, "debye_temperature_K": 344, "minimum_lattice_thermal_conductivity_W_per_m_K": 0.93}, "ground_state": {"method": "r²SCAN", "program": "dft", "energy_above_hull_meV_per_atom": 2, "magnetic_order": "none"}, "run_times": {"this_property": ["r²SCAN relaxation in a fixed cell for the elastic constants, 9 runs (20 atoms, 72 k-points): from 31 s (3 steps) to 90 s (7 steps) on 16 vCPUs, summing to 9.0 min."]}}